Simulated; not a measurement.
{"formula": "BaMgCrF7", "space_group": "P2_1/c", "property": "dielectric response", "method": {"name": "r²SCAN+U (U = 1 eV on Cr) finite displacements for the vibrations and the Born charges, by forces and Berry phases, and HSE06 perturbation theory for the electronic permittivity, at 0 K, in its magnetic order", "program": "dft", "known_error": "In our tests of this method on magnetic insulators in which HSE06 gave a value, most of them with a U, the electronic permittivity was typically 5% from the measured one (12 crystals, whose mean errors reached 10%), and the static one typically 7% (15, many measured at room temperature, whose mean errors reached 21%)."}, "notes": ["Perturbation theory here doesn't take r²SCAN with spin, so the electronic permittivity is HSE06's, on the same structure.", "The indices and the reflectance, at normal incidence, hold well below the gap and above the vibrations, and the polarisability is by Clausius and Mossotti's relation. A single permittivity is a mean over directions, and the single index and the reflectance follow from the mean electronic permittivity. The principal indices are listed lowest first, and the birefringence is their spread.", "Tensors have x along a and y in the plane of a and b, and a Born tensor is that of the atom at its site's listed position, with a row for each direction of the field. An element's sites are numbered in the structure's order.", "The listed frequencies are harmonic, at Γ and transverse, with each degenerate set given once. Stability away from Γ wasn't calculated.", "The remaining notes are on the crystal's structure and ground state.", "In our tests on five chlorides and bromides, the gap in r²SCAN with a U was up to 1.5 eV too narrow. We have tested no fluoride, whose gap may be several eV too narrow.", "r²SCAN+U can choose the wrong magnetic order, or give one to a crystal that really has none."], "caution": "The crystal's structure or ground state is in some doubt; see the notes after the results.", "structure": {"cell": {"a": 5.516, "b": 9.807, "c": 9.554, "beta": 93.04}, "sites": [["Ba", "4e", 0.2385, 0.1784, 0.0006], ["Mg", "4e", 0.1948, 0.6054, 0.811], ["Cr", "4e", 0.3057, 0.6137, 0.187], ["F", "4e", 0.0267, 0.7123, 0.2495], ["F", "4e", 0.1165, 0.5426, 0.6267], ["F", "4e", 0.1297, 0.047, 0.6312], ["F", "4e", 0.2424, 0.6902, 0.0012], ["F", "4e", 0.3833, 0.5447, 0.3665], ["F", "4e", 0.3906, 0.0503, 0.3736], ["F", "4e", 0.4744, 0.7211, 0.7466]], "relaxed_in": "r²SCAN+U (U = 1 eV on Cr)", "starting_structure": "a calculated one from the Materials Project"}, "values": {"static_permittivity": 7.73, "electronic_permittivity": 2.31, "ionic_permittivity": 5.42, "refractive_index": 1.52, "principal_refractive_indices": [1.51, 1.524, 1.525], "birefringence": 0.014, "reflectance_below_the_gap": 0.043, "electronic_polarisability_Å3_per_formula_unit": 9.36, "static_permittivity_tensor": [[8.19, 0, -0.52], [0, 7.26, 0], [-0.52, 0, 7.74]], "electronic_permittivity_tensor": [[2.3, 0, 0.02], [0, 2.32, 0], [0.02, 0, 2.31]], "born_charges_e": [{"site": "Ba", "mean": 2.69, "tensor": [[2.7, 0.09, 0.05], [0.06, 2.76, -0.06], [0.08, -0.02, 2.61]]}, {"site": "Mg", "mean": 2.12, "tensor": [[2.04, 0.01, 0.05], [0.14, 2.18, -0.13], [0.04, 0.09, 2.14]]}, {"site": "Cr", "mean": 3.04, "tensor": [[2.97, -0.04, 0.07], [-0.06, 3.03, -0.02], [0.05, -0.02, 3.13]]}, {"site": "F1", "mean": -1.13, "tensor": [[-1.32, 0.33, 0.23], [0.29, -1.07, -0.11], [0.18, -0.09, -0.99]]}, {"site": "F2", "mean": -1.16, "tensor": [[-1.08, 0.23, -0.12], [0.21, -1.27, -0.12], [-0.1, -0.14, -1.13]]}, {"site": "F3", "mean": -1.11, "tensor": [[-1.11, 0.45, -0.05], [0.43, -1.43, 0.22], [-0.09, 0.27, -0.8]]}, {"site": "F4", "mean": -1.14, "tensor": [[-0.91, 0.07, -0.14], [0.05, -0.84, 0.25], [-0.14, 0.19, -1.65]]}, {"site": "F5", "mean": -1.16, "tensor": [[-0.86, -0.13, -0.22], [-0.09, -1.04, 0.4], [-0.23, 0.39, -1.57]]}, {"site": "F6", "mean": -1.07, "tensor": [[-1.42, -0.36, 0.17], [-0.33, -1.0, -0.02], [0.24, 0.03, -0.78]]}, {"site": "F7", "mean": -1.09, "tensor": [[-1.01, 0.23, -0.06], [0.19, -1.32, 0.18], [-0.02, 0.16, -0.95]]}], "infrared_active_frequencies_cm-1": [65, 74, 86, 88, 92, 106, 108, 113, 134, 145, 151, 157, 171, 171, 185, 185, 192, 207, 213, 218, 224, 224, 239, 248, 254, 257, 268, 271, 271, 286, 291, 304, 308, 316, 330, 335, 344, 346, 380, 384, 384, 390, 414, 445, 452, 455, 485, 496, 496, 509, 513, 524, 528, 537, 542, 571, 610], "permittivity_that_each_adds": [0.01, 0.04, 0.12, 1.4, 0.45, 0.01, 0.91, 0.01, 0.22, 0.0, 0.02, 0.11, 0.01, 0.05, 0.01, 0.14, 0.13, 0.0, 0.07, 0.0, 0.07, 0.07, 0.0, 0.0, 0.0, 0.02, 0.01, 0.01, 0.01, 0.02, 0.08, 0.02, 0.09, 0.03, 0.02, 0.02, 0.09, 0.03, 0.15, 0.01, 0.13, 0.01, 0.03, 0.05, 0.02, 0.01, 0.05, 0.09, 0.04, 0.03, 0.27, 0.02, 0.16, 0.0, 0.02, 0.05, 0.0], "other_optical_frequencies_cm-1": [69, 80, 87, 91, 96, 99, 108, 118, 124, 126, 134, 139, 144, 146, 151, 167, 172, 184, 190, 194, 204, 215, 215, 226, 228, 237, 242, 253, 261, 262, 269, 284, 284, 292, 302, 310, 312, 318, 326, 343, 357, 380, 383, 388, 400, 420, 444, 444, 455, 462, 503, 513, 517, 517, 529, 537, 552, 576, 584, 621], "highest_polar_longitudinal_frequency_cm-1": 639}, "ground_state": {"method": "r²SCAN+U", "program": "dft", "energy_above_hull_meV_per_atom": 8, "magnetic_order": "ferromagnetic", "kind_of_order_is_decided_in_this_method": false}, "notes_on_the_results": {"notes": ["Of the 5.42 that the ions add to the mean permittivity, 1.40 comes from the vibration at 88 cm⁻¹ (kinetic energy 49% Ba and 40% F), 0.91 from that at 108 cm⁻¹ (50% Ba and 39% F) and 0.45 from that at 92 cm⁻¹ (51% Ba, 32% F and 10% Cr). The lowest vibration that adds 0.1 or more is at 86 cm⁻¹ (44% Ba, 40% F and 12% Cr), and adds 0.12. The polar vibrations' mean frequency, weighted by what each adds and taken over inverse squares, is 120 cm⁻¹.", "The lowest optical vibration's kinetic energy is 80% Ba and 15% F, and the highest one's 56% F, 31% Cr and 13% Mg.", "The structure's symmetry forbids piezoelectricity.", "For comparison, the crystal was relaxed again and calculated wholly in PBEsol, with a U of 2.8 eV on Cr. Its volume there is 0.3% smaller. Its gap on the k-mesh is then 3.65 eV. That gives a mean electronic permittivity of 2.53 and a static one of 8.79, with the lowest vibration at 56 cm⁻¹. That relaxation, and any run in PBEsol with phonons or Berry phases, count in this record's times, but not in its values.", "The remaining notes are on the crystal's structure and ground state.", "The magnetic order is undecided, since the lowest states are too close to rank with confidence.", "The gap depends on the order: in r²SCAN+U and on the same k-points, another state, with opposed spins and no net moment, has a gap that is 0.07 eV wider."]}, "run_times": {"this_property": ["r²SCAN+U finite-difference Γ-point phonons with their ground state (40 atoms, 20 k-points, spin-polarised): 23 min on 16 vCPUs (Intel Xeon).", "r²SCAN+U single point with Berry-phase polarisation, 61 runs (40 atoms, 36 k-points, spin-polarised): 18 s to 1.7 min each on 16 vCPUs, summing to 56 min.", "HSE06 single point (40 atoms, 6 k-points, spin-polarised): 77 s on 16 vCPUs (Intel Xeon).", "HSE06 DFPT permittivity and Born charges with their ground state (40 atoms, 6 k-points, further k-points of its own for the field's response, spin-polarised): 13 min on 32 vCPUs (Intel Xeon).", "PBEsol+U single point, 2 runs (40 atoms, spin-polarised): 57 s (20 k-points) and 2.1 min (84 k-points) on 4 vCPUs (Intel Xeon).", "PBEsol+U relaxation (40 atoms, 20 k-points, spin-polarised, 5 steps): 96 s on 4 vCPUs (Intel Xeon Platinum 8259CL).", "PBEsol+U single point with band energies (40 atoms, 84 k-points, bands at 77 k-points, spin-polarised): 69 s on 16 vCPUs (AMD EPYC).", "PBEsol+U single point with band energies (40 atoms, 84 k-points, bands at 51 k-points, spin-polarised): 5 s on one H100 GPU.", "PBEsol+U DFPT Γ-point phonons, permittivity and Born charges with their ground state (40 atoms, 20 k-points, further k-points of its own for the field's response, spin-polarised): 2.9 min on 16 vCPUs (AMD EPYC).", "Together these used 30 vCPU-hours and 5 s of an H100."]}}